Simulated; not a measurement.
{"fragment": "CH2C(O)CHC(CH2)O", "formula": "C5H5O2", "face": "Ru(0001)", "about": "Part of a network of reactions for the thermal atomic layer deposition of Ru on itself. The slab was cut from the crystal at rev-vdW-DF2's lattice (a = 2.711, c = 4.276 Å), and is 6.4 Å thick, with its lowest 50% of atoms held. In rev-vdW-DF2's tests of this slab with Cl, CO and an adatom, a finer k-mesh than the energies' moved an energy of adsorption by up to 0.01 eV (0.5%), a wider cell (where the site was the same) by 0.01 eV (0.6%), and more held layers by 0.07 eV (3.3%), where the percentages are of those energies' mean size.", "method": "Plane-wave PAW DFT. rev-vdW-DF2 made the structures and vibrations, from starts that learned potentials proposed, and r²SCAN+rVV10, optB88-vdW and RPBE are single points on those structures. optB88-vdW is close kin to rev-vdW-DF2, so their agreement shows little, and RPBE has no dispersion, so it binds large fragments too weakly. A star marks what is adsorbed. Each fragment is alone in its cell on a clean face, where a film that grows is crowded and rough. Energies are electronic, with no zero-point energy unless they say so. The slab is Ru64, with its lowest 32 atoms held, in a cell of 1.02 nm² by 22.5 Å, with a dipole correction. Its k-mesh is 2×2 shifted for structures and 3×3 shifted for energies, which are extrapolated from a Gaussian smearing of 0.2 eV. Each energy had a search for lower electronic states. rev-vdW-DF2's also tested for a magnet, and the other methods have spin only where it found one. Free molecules and solids were relaxed in rev-vdW-DF2 too, in cells and meshes of their own, and each method has one cutoff for them and the slab. Atoms count as bonded within 1.22 times the sum of their covalent radii plus 0.1 Å, and hollows of different stacking aren't told apart. Wavenumbers are with the slab held still, so by the reduced mass the stretch of a bond to one of its atoms is too low, by up to about half where that atom is much the lighter.", "search": "The learned potential PET-MAD relaxed 64 starts, which were made by docking it at random sites. It then tried 32 changes to the lowest. Another learned potential relaxed 96 more starts. DFT relaxed 2 of the proposed structures.", "known_errors": ["Against 9 binding energies of H, O and small molecules on Ru, Rh and Ir, derived from measurements, the mean absolute error was 0.33 eV (29% of the mean size) in rev-vdW-DF2, 0.49 (43%) in r²SCAN+rVV10, 0.33 (29%) in optB88-vdW and 0.29 (25%) in RPBE. In rev-vdW-DF2, all of them were too strong. RPBE's error is mostly that of NH₃ and two alkanes, which it binds too weakly or not at all. In rev-vdW-DF2, 7 differences between them of over 0.2 eV (0.61 on average) were 25% off, and 100% had the right sign. So rev-vdW-DF2 missed our pass mark (0.2 eV and 25%, with differences under 50% off and 85% right in sign). Trends between faces are barely tested. No measured case had a halogen, a precursor or a large ligand, or was on Mo or a compound.", "A random 75 early fragments were searched again, about three times as hard and from another seed. In rev-vdW-DF2 that found a state over 0.1 eV lower (3% of a mean formation energy) in 6 of them, by at most 0.8 eV. The larger ones among them had had about 50 to 65 starts on PET-MAD, where later ones have 112."], "first_starts_that_became_something_else_on_PET-MAD": {"cyclo[C(O)CH(C(CH2)(O))CH2]*": 1, "cyclo[C(O)CH2CH2C(O)CH]*": 1}, "formation_energy_eV": {"reaction": "5 CH4(g) + 2 H2O(g) → CH2C(O)CHC(CH2)O* + 9.5 H2(g)", "rev-vdW-DF2": 3.64, "r²SCAN+rVV10": 4.0, "optB88-vdW": 3.62, "RPBE": 6.32, "range": "2.70 eV, 61% of their mean size (0.38 eV without RPBE)", "signs": "agree"}, "in_rev-vdW-DF2": {"bonded": "C to 1 Ru (×3); O to 1 Ru (×2)", "bonds_to_the_slab_Å": {"C1–Ru(s)": [2.18], "O5–Ru(s)": [2.06], "C6–Ru(s)": [2.16], "C9–Ru(s)": [2.19], "O12–Ru(s)": [2.05]}, "own_bonds_Å": {"C1–C4": 1.44, "C4–O5": 1.33, "C4–C6": 1.47, "C6–C8": 1.47, "C8–C9": 1.45, "C8–O12": 1.32}, "bader_charge_e": -1.08, "bader_charges_e": {"C1": -0.16, "C4": 0.6, "O5": -1.04, "C6": -0.15, "C8": 0.63, "C9": -0.16, "O12": -1.06}, "work_function_eV": {"clean": 5.3, "with_it": 4.92}, "d_band_centre_of_the_bonded_atoms_when_clean_eV": -1.46, "largest_move_of_a_slab_atom_Å": 0.05, "wavenumbers_cm-1": "114 132 136 251 322 335 347 375 389 398 441 497 588 613 646 692 716 780 850 907 919 922 983 994 1140 1235 1260 1298 1350 1392 1406 2994 3000 3043 3072 3098", "poses_and_their_eV_above_it_on_the_structures_mesh": [["C to 1 Ru (×3); O to 1 Ru (×2)", 0.0], ["C to 1 Ru (×4); O to 2 Ru; C to 2 Ru; O to 1 Ru", 0.53]], "structure_Å": "C1 0.00 0.00 2.19; H2 0.75 -0.72 2.54; H3 0.09 1.00 2.62; C4 -1.33 -0.56 2.11; O5 -1.47 -1.88 2.08; C6 -2.57 0.22 2.13; H7 -3.42 -0.31 2.57; C8 -2.65 1.69 2.12; C9 -3.94 2.36 2.22; H10 -4.76 1.76 2.63; H11 -3.88 3.37 2.64; O12 -1.56 2.43 2.05; Ru(s) 0.02 0.17 0.02; Ru(s) -1.39 -2.18 0.05; Ru(s) -2.76 0.17 -0.02; Ru(s) -4.12 2.52 0.04; Ru(s) -1.37 2.54 0.02"}, "run_times": ["a search for a fragment's poses with the learned potential PET-MAD (76 atoms): 197 s on 16 vCPUs (AMD EPYC).", "relaxations with a learned potential, and not DFT (76 atoms): 25 s on one shared H100.", "rev-vdW-DF2 relaxation of a slab, 3 runs (64 to 76 atoms): 29 to 66 s each on 16 vCPUs (AMD EPYC).", "rev-vdW-DF2 single point on a slab, with a search for lower electronic states, 3 runs (64 to 76 atoms): 16 to 310 s each on 16 vCPUs (AMD EPYC).", "r²SCAN+rVV10 single point on a slab, with a search for lower electronic states, 2 runs (64 to 76 atoms): 126 to 130 s each on 16 vCPUs (AMD EPYC).", "optB88-vdW single point on a slab, with a search for lower electronic states, 2 runs (64 to 76 atoms): 32 to 43 s each on 16 vCPUs (AMD EPYC).", "RPBE single point on a slab, with a search for lower electronic states, 2 runs (64 to 76 atoms): 24 to 31 s each on 16 vCPUs (AMD EPYC).", "rev-vdW-DF2 force constants of an adsorbate by finite differences in the DFT code, 2 runs (76 atoms): 372 to 401 s each on 16 vCPUs (AMD EPYC)."]}